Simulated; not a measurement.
{"formula": "Ba2FeNbO6", "space_group": "Fm-3m", "property": "Raman spectrum", "method": {"name": "harmonic modes at Γ, from force constants by displacements in r²SCAN+U, and Raman tensors by perturbation theory in PBEsol, with Placzek's formula for a powder's areas at 532 nm and 300 K, off resonance", "program": "The DFT code, with our own scripts for the modes, their symmetries and their areas", "known_error": "In our tests on 11 magnets with a gap, ten of them with a U, half of 62 measured Raman lines were met within 1.2%, and nine in ten within 3.8%."}, "notes": ["Strongest means of largest area. Widths aren't calculated, and a narrow line may stand taller.", "At third order the DFT code takes a magnet only in a GGA without a U, whose gap is usually far too narrow, and the response may then be several times too large. So the lines' areas, the permittivity and any longitudinal frequency are unsettled, and nothing that rests on them counts as a value.", "Only a few kinds of bond are examined in naming a mode's motion, so it may also stretch others.", "The magnetic order has less symmetry than the atoms, and the modes are averaged over its domains, so any splitting that it causes is left out.", "Scattering by magnons is left out.", "The remaining notes are on the crystal's structure and ground state.", "In our tests on oxides, the gap in r²SCAN with a U missed measured ones by 0.5 eV on average, and was about as often too wide as too narrow.", "r²SCAN+U can choose the wrong magnetic order, or give one to a crystal that really has none."], "caution": "Some of these results are doubtful; see the notes after them.", "values": {"lines_allowed_by_symmetry": 4, "strongest_line_cm-1": null, "strongest_line_percent_of_area": null, "strongest_line_efficiency_1e-9_per_cm_per_sr": null, "total_efficiency_1e-9_per_cm_per_sr": null, "lines": [{"frequency_cm-1": 125, "symmetry": "T2g", "area_percent_of_strongest": null, "kinetic_energy_and_motion": "Ba 100%"}, {"frequency_cm-1": 412, "symmetry": "T2g", "area_percent_of_strongest": null, "kinetic_energy_and_motion": "O 100%"}, {"frequency_cm-1": 453, "symmetry": "Eg", "area_percent_of_strongest": null, "kinetic_energy_and_motion": "O 100%; stretches Nb–O and Fe–O"}, {"frequency_cm-1": 771, "symmetry": "A1g", "area_percent_of_strongest": null, "kinetic_energy_and_motion": "O 100%; stretches Nb–O and Fe–O"}], "optical_modes_by_where_symmetry_allows_them": {"Raman": "A1g + Eg + 2T2g", "infrared": "4T1u", "neither Raman nor infrared": "T1g + T2u"}, "mean_electronic_permittivity_in_PBEsol": null}, "structure": {"cell": {"a": 8.12}, "sites": [["Ba", "8c", 0.25, 0.25, 0.25], ["Fe", "4a", 0, 0, 0], ["Nb", "4b", 0.5, 0.5, 0.5], ["O", "24e", 0.2535, 0, 0]], "relaxed_in": "r²SCAN+U (U = 2.5 eV on Fe)", "starting_structure": "a calculated one from the Alexandria database"}, "ground_state": {"method": "r²SCAN+U", "program": "dft", "energy_above_hull_meV_per_atom": 0, "magnetic_order": "antiferromagnetic"}, "notes_on_the_results": {"notes": ["By the unsettled areas, the line of largest area, at 453 cm⁻¹ and of symmetry Eg, has an efficiency of 2214 × 10⁻⁹ per cm and steradian, and 99% of the area of all the lines. Together, they have 2239 × 10⁻⁹ per cm and steradian.", "With a least direct gap of only 0.87 eV in PBEsol, the Raman strengths are rough, and in our test a gap of 1.2 eV gave ZnO the wrong strongest line. They grow fast as a gap narrows, so any error in the gap shows in them, and a laser of 2.33 eV that is near the real gap, or above it, gives other strengths, by resonance.", "A separate calculation of its harmonic spectrum, by frozen waves, found no imaginary mode at its own wavevectors."]}, "run_times": {"this_property": ["r²SCAN+U finite-difference Γ-point phonons with their ground state (20 atoms, 64 k-points, spin-polarised): 2.0 min on 16 vCPUs (AMD EPYC).", "PBEsol single point, 3 runs (20 atoms, spin-polarised): from 13 s (32 k-points) to 50 s (196 k-points) on 4 vCPUs (Intel Xeon), summing to 82 s.", "PBEsol DFPT Raman tensors and χ⁽²⁾ with their ground state (20 atoms, 4×4×4 k-mesh, 4×4×4 k-mesh for the field's response in a reduced basis, spin-polarised): 33 min on 16 vCPUs (Intel Xeon).", "PBEsol DFPT Raman tensors and χ⁽²⁾ with their ground state (20 atoms, 6×6×6 k-mesh, 384-point k-mesh for the field's response in a reduced basis, spin-polarised): 74 min on 32 vCPUs (Intel Xeon).", "PBEsol single point with band energies, 2 runs (20 atoms, 196 k-points, spin-polarised): 17 s (bands at 41 k-points) and 42 s (bands at 68 k-points) on 16 vCPUs (Intel Xeon).", "Together these used 49 vCPU-hours."]}}